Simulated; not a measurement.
{"formula": "TiRh", "space_group": "P4/mmm", "property": "relaxed structure and ground state", "method": {"name": "AM05", "program": "VASP 6.6.1", "in_general": "The crystal is relaxed with density functional theory in VASP, a plane-wave PAW code, using AM05, a GGA functional, with spin. DFT starts from a learned potential's guess (PET-MAD or PET-OMat) where that lies near the starting structure, and from the starting structure too where the guess goes far. A few collinear magnetic orders are tried wherever a moment survives, and the relaxation keeps the starting symmetry unless such an order lowers it. All this is at 0 K, for perfectly ordered crystals, without zero-point energy, spin–orbit coupling, a Hubbard U or long-range dispersion forces. VASP gives the energies, forces and stresses, and our own optimiser moves the atoms and the cell, with the stress corrected for the finite cutoff."}, "values": {"volume_Å3_per_atom": 14.39, "density_g_per_cm3": 8.7, "formation_energy_eV_per_atom": -0.727, "band_gap_eV": 0.0, "magnetic_order": "none"}, "structure": {"cell": {"a": 2.921, "c": 3.373}, "sites": [["Ti", "1a", 0, 0, 0], ["Rh", "1d", 0.5, 0.5, 0.5]], "relaxed_in": "AM05", "starting_structure": "a calculated one from the Materials Project", "before_relaxation": {"space_group": "P4/mmm", "cell": {"a": 2.941, "c": 3.411}, "sites": [["Ti", "1a", 0, 0, 0], ["Rh", "1d", 0.5, 0.5, 0.5]]}}, "notes_on_the_results": {"notes": ["Relaxed TiRh: space group P4/mmm, 2 atoms in the primitive cell, 14.39 Å³ per atom, 8.70 g/cm³", "Neighbours: Ti has 8 Rh at 2.67 Å and 6 Ti (4 at 2.92 and 2 at 3.37 Å). Rh has 8 Ti at 2.67 Å and 4 Rh at 2.92 Å [cuboctahedron].", "Formation energy: −0.727 eV per atom, from ω-Ti (space group P6/mmm; AM05 puts this form 16 meV per atom lower than hcp Ti) and fcc Rh (space group Fm-3m).", "Magnetism: no moments. No lower state came from starting with parallel or opposed spins.", "Band gap (AM05): none, so it is a metal. The density of states at the Fermi level, averaged over about 0.1 eV, is 1.27 per eV per atom."]}, "run_times": {"this_calculation": ["VASP, AM05 single point, 10 runs (light settings): from 11 s (2 atoms, 1,372 k-points) to 61 s (4 atoms, 686 k-points, spin-polarised) on 16 vCPUs, summing to 4.8 min.", "The learned potential PET-OMat, finite-difference Hessian to precondition DFT's relaxation, 2 runs (2 atoms): 8 to 10 s each on 4 vCPUs (AMD EPYC).", "VASP, AM05 relaxation, 2 runs (2 atoms): 55 s (1,536 k-points, 3 steps) and 72 s (3,564 k-points, 4 steps) on 16 vCPUs.", "VASP, AM05 single point with band energies (2 atoms, 1,536 k-points, bands at 342 k-points): 20 s on 16 vCPUs (Intel Xeon).", "Together these used 1.9 vCPU-hours."]}}